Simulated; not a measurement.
{"formula": "La2Pt3Zn", "space_group": "Fmmm", "property": "plasma frequency and Fermi velocity", "method": {"name": "r²SCAN", "program": "The DFT code and BoltzTraP2 26.3.1", "known_error": "In our tests on 28 metals, its plasma frequencies missed the measured ones by 13% in the median and were mostly too high, most of all in the magnets Fe and FeSn, at 1.7 and 2.6 times the measured."}, "notes": ["BoltzTraP2 interpolated the bands from 861 irreducible k-points. The sums over the Fermi surface are at 300 K, without spin–orbit coupling. The plasma frequency is Drude's, unscreened. All electrons are taken to have one mean free path λ, which isn't calculated. Correlations that make electrons heavier are left out."], "structure": {"cell": {"a": 7.826, "b": 9.297, "c": 14.91}, "sites": [["La", "8f", 0.25, 0.25, 0.25], ["La", "8g", 0.2485, 0, 0], ["Pt", "8i", 0, 0, 0.1616], ["Pt", "16m", 0, 0.2339, 0.4093], ["Zn", "8i", 0, 0, 0.3291]], "relaxed_in": "r²SCAN", "starting_structure": "a calculated one from the Alexandria database"}, "values": {"plasma_frequency_eV": 3.44, "rms_fermi_velocity_1e5_m_per_s": 4.36, "resistivity_times_mean_free_path_1e-16_ohm_m2": 19.5, "lowest_plasma_frequency_eV": 3.13, "highest_plasma_frequency_eV": 3.95, "resistivity_times_mean_free_path_along_best_axis_1e-16_ohm_m2": 14.3, "resistivity_times_mean_free_path_along_worst_axis_1e-16_ohm_m2": 24.1}, "ground_state": {"method": "r²SCAN", "program": "dft", "energy_above_hull_meV_per_atom": 53, "magnetic_order": "none"}, "notes_on_the_results": {"notes": ["The plasma frequency is 3.95 eV along b, 3.20 along a and 3.13 along c, with a root mean square of 3.44. On their own k-mesh, these sums have 0.54 states per eV and atom at the Fermi level.", "The resistivity times λ is 14.3 × 10⁻¹⁶ Ω m² along b, 23.4 along c and 24.1 along a, with a harmonic mean of 19.5."]}, "run_times": {"this_property": ["r²SCAN single point with band energies, 7 runs (12 atoms, 189 k-points): from 14 s (bands at 62 k-points) to 64 s (bands at 861 k-points) on 16 vCPUs, summing to 3.9 min.", "BoltzTraP2, band interpolation and Boltzmann transport, 4 runs (12 atoms, 7 bands): from 3 s (62 irreducible k-points) to 7 s (861 irreducible k-points) on 4 vCPUs (AMD EPYC), summing to 17 s.", "Together these used 63 vCPU-minutes."]}}